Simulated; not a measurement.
{"formula": "La2ScInO6", "space_group": "P2_1/c", "property": "effective masses", "method": {"name": "r²SCAN without spin–orbit coupling or phonons, as the bare bands' conductivity masses, averaged over each edge's carriers at 300 K", "program": "The DFT code and BoltzTraP2 26.3.1", "known_error": "In our tests against HSE06 with spin–orbit coupling, r²SCAN's mean masses were 8% off for the electrons of 12 semiconductors and 13% off for the holes of nine, which were mostly too light."}, "notes": ["A carrier's mass is the harmonic mean over directions.", "The distance to the next band is the least at one k-point, among the states within 0.1 eV of the edge.", "Coordinates of k are in the reciprocal axes of the conventional cell.", "The remaining notes are on the crystal's structure and ground state.", "The gap in r²SCAN is typically 20 to 30% too narrow, by our tests."], "caution": "Some of these results are doubtful; see the notes after them.", "structure": {"cell": {"a": 5.706, "b": 5.872, "c": 9.969, "beta": 124.92}, "sites": [["La", "4e", 0.2638, 0.0488, 0.7507], ["Sc", "2a", 0, 0, 0], ["In", "2d", 0.5, 0, 0.5], ["O", "4e", 0.1403, 0.0385, 0.2457], ["O", "4e", 0.2536, 0.7056, 0.0574], ["O", "4e", 0.3504, 0.1971, 0.0545]], "relaxed_in": "r²SCAN", "starting_structure": "a calculated one from the Alexandria database"}, "values": {"electron_mass_mₑ": 2.4, "electron_masses_by_direction_mₑ": {"along b": 1.7, "at 6° from c": 2.3, "at 6° from the normal to the bc plane": 4.9}, "electron_density_of_states_mass_mₑ": 2.4, "effective_density_of_conduction_states_at_300_K_per_cm3": 9.2e+19, "conduction_bottom_at": "zone-boundary point k = (0.5, 0, −1)", "distance_to_the_next_conduction_band_eV": 0.03, "hole_mass_mₑ": 1.4, "hole_masses_by_direction_mₑ": {"at 16° from c": 1.3, "along b": 1.4, "at 16° from the normal to the bc plane": 1.6}, "hole_density_of_states_mass_mₑ": 1.3, "effective_density_of_valence_states_at_300_K_per_cm3": 3.8e+19, "valence_top_at": "zone-boundary point k = (0.5, 0, −1)", "distance_to_the_next_valence_band_eV": 0.06}, "ground_state": {"method": "r²SCAN", "program": "dft", "energy_above_hull_meV_per_atom": 0, "magnetic_order": "none"}, "notes_on_the_results": {"notes": ["HSE06 puts the conduction bottom at Γ, so the electrons' masses may differ from these."]}, "run_times": {"this_property": ["r²SCAN single point with band energies, 5 runs (20 atoms, 36 k-points): from 12 s (bands at 63 k-points) to 25 s (bands at 320 k-points) on 16 vCPUs (AMD EPYC), summing to 96 s.", "BoltzTraP2, band interpolation and Boltzmann transport (20 atoms, 13 bands, 538 irreducible k-points): 8 s on 4 vCPUs (Intel Xeon).", "Together these used 26 vCPU-minutes."]}}